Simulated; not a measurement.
{"formula": "Rb3Fe2Cl9", "space_group": "P-3m1", "property": "magnetocrystalline anisotropy and orbital moments", "method": {"name": "r²SCAN with spin–orbit coupling, in the projected form, by second variation", "program": "dft", "known_error": "On insulators with first-row d³ or high-spin d⁵ ions in our tests, it missed the measured anisotropy by up to 0.35 meV per magnetic atom. On eight of those in the DFT code, second variation missed by up to 0.13 meV, which was half of that crystal's measured value, and gave the wrong sign for one with a tiny anisotropy. r²SCAN has no unique form for spins that can tilt. On 60 random magnets with small cells, in the DFT code but with older PAW data and coarser k-meshes, the spin–orbit part in its multicollinear form, which we trust less, differed from the projected form's by a median of 21%, and had the other sign for 6. In the projected form, second variation came within 10% of self-consistent runs for 56 of the 58 of those that had both."}, "notes": ["The anisotropy is for 0 K, and includes the dipolar energy. We haven't tested the orbital moments against measurements.", "An element's sites are numbered as they come in the structure.", "The remaining notes are on the crystal's structure and ground state.", "In our tests on five chlorides and bromides, the gap in r²SCAN with a U was up to 1.5 eV too narrow.", "r²SCAN+U+rVV10 can choose the wrong magnetic order, or give one to a crystal that really has none."], "caution": "Some of these results are doubtful; see the notes after them.", "values": {"anisotropy_constant_MJ_per_m3": 0.046, "anisotropy_energy_meV_per_magnetic_atom": 0.052, "easy_axis": "c", "direction_is_clear_of_the_known_error": false, "orbital_moments_μB": {"spins along c": {"Fe": 0.031, "Cl2": 0.004}, "spins along a": {"Fe": 0.03, "Cl2": 0.004}}}, "structure": {"cell": {"a": 6.925, "c": 8.572}, "sites": [["Rb", "1a", 0, 0, 0], ["Rb", "2d", "1/3", "2/3", 0.3412], ["Fe", "2d", "1/3", "2/3", 0.8162], ["Cl", "3e", 0.5, 0, 0], ["Cl", "6i", 0.1707, 0.8293, 0.678]], "relaxed_in": "r²SCAN+U+rVV10 (U = 2.5 eV on Fe)", "starting_structure": "a calculated one from the Alexandria database"}, "ground_state": {"method": "r²SCAN+U+rVV10", "program": "dft", "energy_above_hull_meV_per_atom": 0, "magnetic_order": "antiferromagnetic"}, "notes_on_the_results": {"notes": ["In the calculated order, spins are opposed in all of the Fe–Fe pairs at 5.09 Å and in all at 6.74 Å. The real crystal's pattern can be another.", "Spin–orbit coupling is added to the collinear state by second variation. In r²SCAN the spin moments within atomic spheres are Fe ±3.88, Cl2 ±0.15 μB. This calculation leaves out the U, so its moments and gap differ from the ground state's. Without spin–orbit coupling, and on a rough k-mesh, the gap is about 1.6 eV.", "The easy axis comes out as c. Spins at right angles to it, along a, cost 0.052 meV per magnetic atom more, so K = 0.046 MJ/m³. In our tests on insulators semilocal functionals have missed by as much as this K, so which direction is easiest is in some doubt.", "In meV per magnetic atom, the energy along a less that along c is made of +0.072 from spin–orbit coupling in second variation and −0.021 from the dipolar fields between the atoms (without a sample's shape). Half the change in each element's spin–orbit energy is Rb +0.000, Fe +0.037, Cl +0.034. That splits what two elements cause together equally between them, and would add up to the first part if second order were exact.", "Orbital moments are means over a site's atoms, projected on orthogonalised (Löwdin) atomic orbitals, in second variation, and positive where parallel to the atom's spin.", "The dipolar part is summed over the spin density of the run without spin–orbit coupling. It leaves out each atom's field on itself, taking an atom to be all the points that lie nearest to it. With touching spheres as the atoms, it would be −0.020 meV per magnetic atom, in place of −0.021.", "In its projected form, r²SCAN sees the spin density only along the direction that is being tested, so a tilt of the spins away from that direction has no exchange field.", "The finest k-mesh has 288 points, with a smearing of 0.05 eV. The directions are compared by their free energies at that smearing. The PAW data and the cutoff, of 561 eV, are the defaults of the DFT code."]}, "run_times": {"this_property": ["r²SCAN single point (14 atoms, 36 k-points, spin-polarised): 50 s on 4 vCPUs (Intel Xeon).", "NumPy and SciPy, dipolar sum over the spin density: 33 s on 4 vCPUs (Intel Xeon).", "r²SCAN single point with force-theorem magnetic anisotropy, continued from the converged state, 2 runs (14 atoms, 36 k-points, spin-polarised): 68 s and 4.5 min (288-point k-mesh for the non-self-consistent bands) on 4 vCPUs (Intel Xeon).", "Together these used 28 vCPU-minutes."]}}